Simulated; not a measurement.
{"formula": "Mg3BiSb", "space_group": "P-1", "property": "Mössbauer parameters", "of": {"nucleus": "121Sb"}, "method": {"name": "r²SCAN+rVV10", "program": "dft", "known_error": "In our tests its isomer shifts missed 16 measured ones by 0.5 mm/s on average, and its quadrupole couplings missed 83 measured ones of various elements, three of them Sb's, by 10% in the median."}, "notes": ["The parameters are for atoms at rest. Velocities are for the γ ray of 37.13 keV. The coupling is eQVzz, for the ground level's tabulated quadrupole moment Q of −543 mb (Stone, IAEA, INDC(NDS)-0833, 2021).", "The isomer shift is against InSb, from the density at the nucleus by a straight line that is fitted to the measured shifts of 16 sites. In our tests that line put InSb itself at +0.47 mm/s, and not at zero. How well it ranks similar crystals hasn't been tested.", "Spin–orbit coupling is left out, which can move the gradients at and beside Bi and Sb. In our tests it moved some heavy elements' by next to nothing, and Bi's in Bi₂Se₃ by over half.", "The remaining notes are on the crystal's structure and ground state.", "The ground state's two gaps alone don't show whether spin–orbit coupling has inverted the bands.", "Without spin–orbit coupling, the gap in r²SCAN+rVV10 of a compound of Pb, Bi or Po can be far wider than the real one, as it is in PbTe and Bi₂Te₃.", "With spin–orbit coupling a gap in r²SCAN+rVV10 is usually too narrow, unless the bands are inverted, so it needn't be nearer the real one than the gap without."], "caution": "The crystal's structure or ground state is in some doubt; see the notes after the results.", "structure": {"cell": {"a": 4.665, "b": 8.217, "c": 8.301, "alpha": 98.52, "beta": 90, "gamma": 106.22}, "sites": [["Mg", "2i", 0.0633, 0.1175, 0.2058], ["Mg", "2i", 0.1855, 0.3672, 0.5774], ["Mg", "2i", 0.3106, 0.6279, 0.9344], ["Bi", "2i", 0.1276, 0.2456, 0.8872], ["Sb", "2i", 0.3662, 0.7381, 0.6186]], "relaxed_in": "r²SCAN+rVV10", "starting_structure": "a calculated one from the Alexandria database"}, "values": {"sites": {"Sb": {"isomer_shift_mm_per_s": 1.34, "quadrupole_coupling_mm_per_s": -1.63, "Vzz_1e21_V_per_m2": 3.72, "asymmetry": 0.2, "Vzz_axis": "along a"}}}, "ground_state": {"method": "r²SCAN+rVV10", "program": "dft", "energy_above_hull_meV_per_atom": 20, "magnetic_order": "none"}, "notes_on_the_results": {"notes": ["By Löwdin's projections, Sb's valence shell holds 1.80 s and 4.92 p electrons, of which the p orbital along the axis of Vzz holds 1.63 electrons, and the two across it 1.64 each on average. These counts move charge from anions to cations, so they compare only between sites with like neighbours, and to about 0.03 electron. In our tests an imbalance of under 0.2 electron followed the gradient poorly. In a few test crystals an s electron was worth about −19 mm/s of shift, and a p electron +1.", "The remaining notes are on the crystal's structure and ground state.", "Another structure of this formula, one from the Materials Project in space group P3m1, lies 14 meV per atom below the crystal."]}, "run_times": {"this_property": ["r²SCAN+rVV10 single point with electric field gradients (10 atoms, 128 k-points): 12 s on 16 vCPUs (AMD EPYC).", "r²SCAN+rVV10 single point (10 atoms, 128 k-points): 20 s on 16 vCPUs (AMD EPYC).", "Together these used 8.5 vCPU-minutes."]}}